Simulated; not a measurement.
{"formula": "Mg14CrGa", "space_group": "P-6m2", "property": "magnetic ground state among collinear orders", "method": {"name": "r²SCAN", "program": "dft", "known_error": "On metals of V to Ni other than oxides and halides in our tests, it told rightly whether a magnet has a net moment or is an antiferromagnet in 82 of 96, made strong magnets' net moments 14% too large on average, and gave moments to 13 of 22 that have no magnetic order. Its competing phases and elements may have used any of our builds. Put on one zero, their energies agreed within 0.13 meV per atom in nine of ten, but about one magnetic run in fifty ended in another state."}, "notes": ["The moments are spins alone, and a site's is that within a sphere whose radius is about 0.4 of its atom's shortest bond.", "A label such as Mg2 counts that element's sites, in the structure's order.", "r²SCAN puts the magnetic metals Cr, Fe and Co too low in energy beside many of their compounds, so one that has been made can seem unstable, most of all where that element is among its competing phases.", "Plain r²SCAN's moments in the antiferromagnetic metals that we tested were about right where the measured ones are large, but 1 to 2 μB too high where those are about 2 μB or less. Plain r²SCAN also gives moments, small or large, to many metals that have no magnetic order."], "caution": "Some of these results are doubtful; see the notes after them.", "values": {"magnetic_order": "antiferromagnetic", "kind_of_order_is_decided_in_this_method": true, "net_moment_μB_per_formula_unit": 0.0, "site_moments_μB": {"Mg2": [0.04, -0.04, 0.0], "Mg3": 0.0, "Cr": [4.09, -4.09]}, "list_of_orders": [{"order": "the ground state's order (spins opposed in 2/3 of the Cr–Cr pairs at 6.29 Å and none at 10.03 Å)", "energy_meV_per_magnetic_atom": -45}, {"order": "spins opposed in 2/3 of the Cr–Cr pairs at 6.29 Å and all at 10.03 Å", "energy_meV_per_magnetic_atom": -36}, {"order": "parallel spins", "energy_meV_per_magnetic_atom": 0}, {"order": "spins opposed in none of the Cr–Cr pairs at 6.29 Å and all at 10.03 Å", "energy_meV_per_magnetic_atom": 45}]}, "structure": {"cell": {"a": 6.268, "c": 10.08}, "sites": [["Mg", "2g", 0, 0, 0.2493], ["Mg", "3j", 0.8328, 0.1672, 0], ["Mg", "3k", 0.8342, 0.1658, 0.5], ["Mg", "6n", 0.4964, 0.5036, 0.2508], ["Cr", "1c", "1/3", "2/3", 0], ["Ga", "1d", "1/3", "2/3", 0.5]], "relaxed_in": "r²SCAN", "starting_structure": "a calculated one from the Alexandria database"}, "ground_state": {"method": "r²SCAN", "program": "dft", "energy_above_hull_meV_per_atom": 50}, "notes_on_the_results": {"notes": ["By their coarse meshes of k-points, the list's energies can be several meV off.", "Spins are opposed in 2/3 of the Cr–Cr pairs at 6.27 Å. The spins form alternating (100) layers, 5.4 Å apart. With its spins parallel, the net moment is 4.34 μB per formula unit, which counts the spin outside the spheres too.", "This is the lowest state found from four collinear starts. The list's distances and energies, per Cr, are from rougher runs with fewer k-points, on the structure relaxed from parallel spins. With the two compared states relaxed and with the full k-points, this state lies 39 meV per Cr below parallel spins.", "By our own fit to the orders' energies, the Cr–Cr pairs at 6.29 Å favour opposed spins, yet this order has 1/3 of them parallel. So a non-collinear order, which this search leaves out, is likely to be lower.", "In its magnetic order, a distortion strains the crystal by up to 0.2%, which is averaged out in the structure that is given."]}}